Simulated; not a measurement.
{"material": "AlN with Gd on 16.7% of the cation sites, stress-free", "series": ["AlN with 8 X on cation sites, in a cell of 48 formula units, stress-free: the element X changes", "AlN with n Gd on cation sites, in a cell of 48 formula units, stress-free: the number n changes", "Wurtzites with 8 Gd on cation sites, in a cell of 48 formula units, stress-free: the host changes"], "method": "Plane-wave PAW DFT in our DFT code, with static nuclei, in a neutral periodic cell of 48 formula units, Al40Gd8N48. Structures were searched with the learned potential PET-MAD, which also proposed the steps, and relaxed on r²SCAN+rVV10's forces at the k-point (¼, ¼, ¼). Values in r²SCAN, PBEsol and LDA are each relaxed again in that functional, on its own lattice, and HSE06's are single points on the r²SCAN+rVV10 structures. Energies, gaps and charges are taken on four k-points that include Γ, after a search for lower electronic states, which also tries spin in the main method, and in the others if the gap is narrow. A gap is between the last filled and the first empty level there, a defect's included. The smooth cutoff is centred at 570 eV, or 510 eV in HSE06. The cell's size and c/a are free, and it keeps its hexagonal or cubic shape. The cations are in one fixed quasi-random arrangement. The 4f shell of Gd is held in the core. Coordinations are Hoppe's effective ones, with their weighted bond lengths. The layered structure is the wurtzite's own cell, relaxed with each column's mean buckling held at zero, so it needn't be a minimum. Rock salt and zinc blende have a quasi-random arrangement of their own. Two cells' levels are lined up by the mean electrostatic potential at their N atoms. There is no vibrational, surface or interface energy.", "known_errors": ["The checks against measurements give mean differences, for r²SCAN+rVV10 unless another method is named. Our marks were set beforehand. A value's is in brackets, and changes between compositions or stresses have to be within 50% of their size, with 80% going the right way.", "The lattice constant a, against AlScN and GaScN films: 0.8% off on 13 values (mark 1%); the changes are 31% off; 9 of 9 go the right way. This met our marks.", "The ratio c/a, against AlScN, AlBN, GaScN and ZnMgO films: 0.9% off on 20 values (mark 1.5%); the changes are 33% off; 12 of 12 go the right way. This met our marks.", "The HSE06 gap, against AlScN, AlBN, AlYN and ZnMgO films: 12% off on 13 values (mark 10%); the changes are 39% off; 7 of 8 go the right way. This missed our marks.", "The dopant's share past which rock salt is lower than wurtzite, against where it first appears in films: 33% off on 4 values (mark 25%). This missed our marks. It's 49% against 35 to 40% in AlScN, 37% against 58% in ZnMgO, and 19% against 30% in AlCrN.", "Other dopants weren't checked, nor the effects of vacancies or strain.", "VASP's r²SCAN+rVV10 differs by 1% on 7 energies (of 339 meV per formula unit on average).", "In undoped crystals, on 33 energies (of 350 meV per formula unit on average), the differences from the RPA are 3% for r²SCAN+rVV10, 5% for r²SCAN, 9% for PBEsol, 6% for LDA and 4% for HSE06.", "A doped cell's stress-free phases are searched twice, the second time harder. So a lower form may remain.", "Another quasi-random arrangement of the dopants changed 36 energies between phases by 5% on average, and 27 meV per formula unit at most."], "energy_over_the_wurtzite_phase_meV_per_formula_unit": {"layered hexagonal (held flat)": {"r²SCAN+rVV10": 266.1, "r²SCAN": 274.0, "PBEsol": 217.8, "LDA": 219.3, "HSE06": 260.8, "methods_agree_on_the_sign": "yes"}, "rock salt": {"r²SCAN+rVV10": 425.1, "r²SCAN": 452.5, "PBEsol": 323.5, "LDA": 319.0, "HSE06": 426.0, "methods_agree_on_the_sign": "yes"}, "zinc blende": {"r²SCAN+rVV10": 73.8, "r²SCAN": 73.9, "PBEsol": 69.5, "LDA": 70.5, "HSE06": 79.1, "methods_agree_on_the_sign": "yes"}}, "lowest_of_these": {"r²SCAN+rVV10": "wurtzite", "r²SCAN": "wurtzite", "PBEsol": "wurtzite", "LDA": "wurtzite", "HSE06": "wurtzite"}, "changes": {"from": "AlN, stress-free", "the layered hexagonal (held flat) phase's energy over the wurtzite phase's, in meV per formula unit": {"r²SCAN+rVV10": 48.7, "r²SCAN": 46.6, "PBEsol": 33.1, "LDA": 38.1, "HSE06": 44.9, "methods_agree_on_the_sign": "yes"}, "the rock salt phase's energy over the wurtzite phase's, in meV per formula unit": {"r²SCAN+rVV10": 124.2, "r²SCAN": 110.3, "PBEsol": 114.8, "LDA": 125.0, "HSE06": 135.6, "methods_agree_on_the_sign": "yes"}, "the zinc blende phase's energy over the wurtzite phase's, in meV per formula unit": {"r²SCAN+rVV10": 25.9, "r²SCAN": 25.6, "PBEsol": 25.0, "LDA": 25.4, "HSE06": 26.8, "methods_agree_on_the_sign": "yes"}, "the wurtzite phase's gap, in eV": {"r²SCAN+rVV10": -1.18, "r²SCAN": -1.16, "PBEsol": -1.01, "LDA": -1.19, "HSE06": -1.18, "methods_agree_on_the_sign": "yes"}, "the wurtzite phase's last filled and first empty levels, in eV": {"HSE06": [0.29, -0.88]}}, "phases": {"wurtzite": {"search": "PET-MAD relaxed 51 starts, of which 51 kept this phase, and r²SCAN+rVV10 refined 2.", "r²SCAN+rVV10": {"a_A": 3.227, "c_A": 5.106, "c_over_a": 1.582, "mean_u": 0.3852, "least_and_most_buckling_of_a_column_A": [0.18, 0.72], "volume_per_cation_site_A3": 23.03, "by_element": {"Al": {"coordination": 4.0, "bond_A": 1.909, "bader_charge_e": 2.49}, "Gd": {"coordination": 4.0, "bond_A": 2.238, "bader_charge_e": 1.87}, "N": {"coordination": 3.6, "bond_A": 1.924, "bader_charge_e": -2.39}}}, "r²SCAN": {"a_A": 3.232, "c_A": 5.115}, "PBEsol": {"a_A": 3.234, "c_A": 5.103}, "LDA": {"a_A": 3.208, "c_A": 5.061}, "gap_eV": {"r²SCAN+rVV10": 3.71, "r²SCAN": 3.74, "PBEsol": 3.1, "LDA": 3.23, "HSE06": 4.45}}, "layered hexagonal (held flat)": {"r²SCAN+rVV10": {"a_A": 3.417, "c_A": 4.387, "c_over_a": 1.284, "mean_u": 0.5, "least_and_most_buckling_of_a_column_A": [0.0, 0.0], "volume_per_cation_site_A3": 22.17, "by_element": {"Al": {"coordination": 4.2, "bond_A": 1.952, "bader_charge_e": 2.5}, "Gd": {"coordination": 4.8, "bond_A": 2.257, "bader_charge_e": 1.87}, "N": {"coordination": 3.9, "bond_A": 1.97, "bader_charge_e": -2.4}}}, "r²SCAN": {"a_A": 3.42, "c_A": 4.401}, "PBEsol": {"a_A": 3.429, "c_A": 4.363}, "LDA": {"a_A": 3.403, "c_A": 4.319}, "gap_eV": {"r²SCAN+rVV10": 2.53, "r²SCAN": 2.56, "PBEsol": 2.16, "LDA": 2.12, "HSE06": 3.26}, "last_filled_and_first_empty_levels'_shifts_from_the_wurtzite_phase_eV": {"HSE06": [1.02, -0.17]}}, "rock salt": {"search": "PET-MAD relaxed 51 starts, of which 51 kept this phase, and r²SCAN+rVV10 refined 2.", "r²SCAN+rVV10": {"a_A": 4.267, "volume_per_cation_site_A3": 19.43, "by_element": {"Al": {"coordination": 5.2, "bond_A": 2.031, "bader_charge_e": 2.51}, "Gd": {"coordination": 5.7, "bond_A": 2.309, "bader_charge_e": 1.89}, "N": {"coordination": 4.9, "bond_A": 2.054, "bader_charge_e": -2.41}}}, "r²SCAN": {"a_A": 4.286}, "PBEsol": {"a_A": 4.261}, "LDA": {"a_A": 4.226}, "gap_eV": {"r²SCAN+rVV10": 2.41, "r²SCAN": 2.73, "PBEsol": 1.84, "LDA": 1.78, "HSE06": 3.15}, "last_filled_and_first_empty_levels'_shifts_from_the_wurtzite_phase_eV": {"HSE06": [0.75, -0.55]}}, "zinc blende": {"search": "PET-MAD relaxed 51 starts, of which 51 kept this phase, and r²SCAN+rVV10 refined 2.", "r²SCAN+rVV10": {"a_A": 4.519, "volume_per_cation_site_A3": 23.07, "by_element": {"Al": {"coordination": 4.0, "bond_A": 1.91, "bader_charge_e": 2.48}, "Gd": {"coordination": 4.0, "bond_A": 2.232, "bader_charge_e": 1.84}, "N": {"coordination": 3.6, "bond_A": 1.925, "bader_charge_e": -2.38}}}, "r²SCAN": {"a_A": 4.526}, "PBEsol": {"a_A": 4.525}, "LDA": {"a_A": 4.488}, "gap_eV": {"r²SCAN+rVV10": 3.28, "r²SCAN": 3.31, "PBEsol": 2.78, "LDA": 2.8, "HSE06": 3.98}, "last_filled_and_first_empty_levels'_shifts_from_the_wurtzite_phase_eV": {"HSE06": [-0.06, -0.53]}}}, "r²SCAN+rVV10_structure_of_the_wurtzite_phase": {"cell_A": [[9.682, 0.0, 0.0], [0.0, 11.18, 0.0], [0.0, 0.0, 10.211]], "fractional_positions": {"Al": "0.0030 0.0003 0.9991; 0.1612 0.2468 0.9972; 0.9962 0.1609 0.2460; 0.1612 0.4075 0.2439; 0.9917 0.0001 0.5001; 0.1526 0.2515 0.4958; 0.9962 0.1657 0.7486; 0.1599 0.4075 0.7543; 0.0099 0.5051 0.9942; 0.1579 0.7554 0.0039; 0.0049 0.6761 0.2484; 0.1559 0.9256 0.2463; 0.9935 0.5000 0.5089; 0.1509 0.7591 0.5027; 0.9946 0.6688 0.7503; 0.1542 0.9218 0.7557; 0.3273 0.9991 0.0008; 0.4986 0.2519 0.0070; 0.3279 0.1757 0.2434; 0.5091 0.3994 0.2482; 0.5067 0.2437 0.4915; 0.3273 0.1573 0.7533; 0.3292 0.4893 0.0155; 0.4969 0.7532 0.9978; 0.5046 0.9275 0.2548; 0.5117 0.7559 0.5139; 0.4997 0.9198 0.7517; 0.8328 0.2525 0.9910; 0.6715 0.1593 0.2565; 0.6760 0.9964 0.5016; 0.8331 0.2491 0.5078; 0.6675 0.1622 0.7409; 0.8415 0.4194 0.7529; 0.6656 0.5002 0.9990; 0.8462 0.7508 0.9955; 0.8420 0.9198 0.2558; 0.6780 0.5005 0.5141; 0.8354 0.7489 0.5091; 0.6775 0.6734 0.7544; 0.8419 0.9144 0.7461", "Gd": "0.3303 0.0062 0.4917; 0.5078 0.3975 0.7510; 0.3278 0.6725 0.2402; 0.3289 0.4894 0.4787; 0.3252 0.6719 0.7490; 0.6703 0.0034 0.9946; 0.8475 0.4120 0.2490; 0.6700 0.6752 0.2482", "N": "0.9972 0.0043 0.1864; 0.1556 0.2459 0.1836; 0.9927 0.1631 0.4381; 0.1254 0.4050 0.4261; 0.9971 0.0059 0.6876; 0.1617 0.2439 0.6890; 0.9972 0.1649 0.9359; 0.1665 0.4107 0.9424; 0.0319 0.5203 0.1769; 0.1462 0.7715 0.1846; 0.9959 0.6630 0.4401; 0.1381 0.9129 0.4296; 0.0048 0.5014 0.6974; 0.1347 0.7676 0.6861; 0.0051 0.6660 0.9352; 0.1645 0.9187 0.9441; 0.3301 0.0069 0.2006; 0.5061 0.2362 0.1921; 0.3272 0.2020 0.4262; 0.5359 0.4039 0.4404; 0.3245 0.9930 0.7104; 0.4937 0.2100 0.6719; 0.3322 0.1676 0.9442; 0.4949 0.4170 0.9662; 0.3361 0.4672 0.2071; 0.4996 0.7820 0.1750; 0.3320 0.6946 0.4731; 0.5243 0.9095 0.4393; 0.3151 0.4822 0.6930; 0.5246 0.7621 0.6966; 0.3274 0.6598 0.9805; 0.4771 0.9094 0.9335; 0.6736 0.9984 0.2137; 0.8304 0.2249 0.1763; 0.6739 0.1617 0.4444; 0.8340 0.4147 0.4694; 0.6735 0.9971 0.6982; 0.8324 0.2511 0.6946; 0.6607 0.1958 0.9229; 0.8400 0.4208 0.9469; 0.6529 0.4891 0.1799; 0.8574 0.7651 0.1805; 0.6698 0.6639 0.4676; 0.8353 0.9115 0.4459; 0.6887 0.5121 0.7003; 0.8371 0.7518 0.6943; 0.6699 0.6703 0.9482; 0.8589 0.9071 0.9294"}}, "run_times": ["one phase's search with PET-MAD, and its r²SCAN+rVV10 relaxations in our DFT code, 3 runs (96 atoms): 162 to 193 s each on 4 vCPUs (AMD EPYC).", "one phase's search with PET-MAD, and its r²SCAN+rVV10 relaxations in our DFT code, 3 runs (96 atoms): 135 to 174 s each on 8 vCPUs (AMD EPYC).", "one route's r²SCAN+rVV10 relaxations and elastic bands in our DFT code, with starts and steps from PET-MAD (96 atoms): 1,361 s on 4 vCPUs (AMD EPYC).", "r²SCAN+rVV10 single points in our DFT code, with a search for lower electronic states and Bader charges (96 atoms): 320 s on 16 vCPUs (AMD EPYC).", "the phases, bands and saddle relaxed again in r²SCAN, in our DFT code, with steps from PET-MAD (96 atoms): 480 s on 8 vCPUs (AMD EPYC).", "r²SCAN single points in our DFT code, with a search for lower electronic states (96 atoms): 117 s on 16 vCPUs (AMD EPYC).", "the phases, bands and saddle relaxed again in PBEsol, in our DFT code, with steps from PET-MAD (96 atoms): 541 s on 8 vCPUs (AMD EPYC).", "PBEsol single points in our DFT code, with a search for lower electronic states (96 atoms): 120 s on 16 vCPUs (AMD EPYC).", "the phases, bands and saddle relaxed again in LDA, in our DFT code, with steps from PET-MAD (96 atoms): 400 s on 8 vCPUs (AMD EPYC).", "LDA single points in our DFT code, with a search for lower electronic states (96 atoms): 84 s on 16 vCPUs (AMD EPYC).", "HSE06 single points in our DFT code, with a search for lower electronic states (96 atoms): 36 s on one H200."]}